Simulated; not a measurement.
{"property": "hyperfine couplings of a paramagnetic defect, as ESR and ENDOR would see them", "host": "monoclinic ZrO₂", "formula": "ZrO2", "defect": "Ca on a site of Zr next to Nb on a site of Zr", "symbol": "Ca_Zr–Nb_Zr", "charge": 0, "spin_S": "1/2", "method": "Every coupling is calculated by DFT, and not measured, in the plane-wave PAW program VASP 6.6.1 (a patched build), with the tensors as in Szász, Hornos, Marsman and Gali (Phys. Rev. B 88, 075202). Each is under its method's name: the screened hybrid HSE06; DD-PBE0, an unscreened hybrid with a share of 1/ε∞ = 0.206 of exact exchange (with ε∞ from r²SCAN in our DFT code); the meta-GGA r²SCAN; or the GGA PBEsol. With less exact exchange a trapped carrier tends to spread further. The cell has 144 sites, on r²SCAN's lattice from our DFT code, with the Γ point alone, a cutoff of 400 eV and the PAW files Ca_sv_GW, Nb_sv, O and Zr_sv_GW. The starting structure and the spin came from an earlier search over sites, shapes and spins, in r²SCAN and HSE06 in our DFT code. HSE06 relaxed it at that spin, aiming at forces under 0.05 eV/Å. Each method was then made self-consistent at that one structure and spin, from HSE06's orbitals. The contact term includes VASP's perturbative term for the core's polarisation at Nb and O, which VASP finds with a GGA's potential in every method. It leaves out the frozen core's polarisation at Ca and Zr. The calculation is scalar-relativistic, with no spin–orbit coupling, and so has no g shift and no orbital term. It has no vibrations either. Nuclear spins, moments and abundances are from EasySpin's table, after Stone (IAEA INDC(NDS)-0658 and 0650).", "lab_check": "For nuclei other than transition-metal guests' own, the method passed its check against 73 measured couplings of 45 centres: HSE06's median error in a coupling's size was 7%, with 65 within 30%. DD-PBE0's was 7%, r²SCAN's 10% and PBEsol's 19%. HSE06's median error in 16 measured quadrupole couplings' sizes was 8%, and 58 of 71 centres had the point group of their source's model. Signs weren't checked, and many of the measured values were read from abstracts or from others' tables. Another 8 measured centres have no finished calculation.", "known_error": "In tests in HSE06 on a few centres, the largest coupling of the atom with the most spin changed by up to 7% in a cell twice as large (5 centres, in SiC, AlN, Si₃N₄ and HfO₂), by up to 3% with a higher cutoff and finer grids (9 centres), and by under 1% when relaxed further (10). In the first two of those tests, weaker couplings changed by up to 11% and 6%. All of those were at the Γ point. For five more centres in smaller cells of InGaZnO₄, In₂O₃ and ZnO, three of them at a mean-value point, the higher cutoff and finer grids changed none by over 4%. In narrower gaps the spin reaches further, and the errors are larger: for Se⁺ in Si, in PBEsol, 512 sites on a mesh changed the nearest Si's coupling by about 20%, and a weaker one by over a factor of two. Each PAW file was tested on a few small radicals or free ions, against all-electron X2C in PySCF in the same functional, with the coupling's operator by our own code. Each isotope below has VASP's error in a for the worst test with s-like spin, and for the worst with pure p or d spin, whose a comes from polarisation alone, where there was such a test. Those errors are percentages of the all-electron HSE06 value, and a positive one lies on the side away from zero. With p or d spin, much of r²SCAN's and PBEsol's difference from HSE06 in a is this error in the core's treatment, so b and the atoms' spins compare the functionals more fairly. The field gradients weren't tested in that way. Quadrupole couplings of B, Zn, Ga, Ge and In may be somewhat off. Searching 61 defects again, with three times the random moves, found a lower state at 7 of their 183 stable charges (4%).", "definitions": "Couplings are for H = S·A·I, with the state's whole spin S, and include the sign of the isotope's magnetic moment. The isotropic part a is the contact term. The axial part b is half of the dipolar principal value of largest size, so an axial tensor has a + 2b along its axis and a − b across it. At g = 2, 28.0 MHz splits a line by 1 mT. Vzz is the electric field gradient's principal value of largest size, and η is |Vxx − Vyy|/|Vzz|. In the methods other than HSE06, b and Vzz are from the principal values whose axes lie nearest to HSE06's. An atom's spin is the net spin, in electrons, of all the space that is nearer to it than to any other atom, so a vacancy's is shared among its neighbours. The parts by angular momentum are those within its PAW sphere, which misses much of a diffuse orbital and can take in some of a neighbour's. Places are in Å from the defect's middle. They and the axes are in the Cartesian frame of the primitive cell below. A small v is a vacancy.", "notes": ["In the search this charge was never the lowest, at any Fermi level in the gap, so it would be seen only out of equilibrium, as after light or irradiation.", "A small a of Zr is rough, and wasn't used in finding the point group. The couplings were calculated with VASP's fine grid doubled. "], "structure_in_HSE06": {"in_words": "One Ca lies on a 7-fold site of Zr, with 7 O at 2.28 to 2.38 Å. One Nb lies on a 7-fold site of Zr, with 7 O at 1.85 to 2.31 Å. Those two atoms are 3.96 Å apart.", "atoms_as_element_x_y_z_spin": ["Ca 1.42 1.36 -0.22 0.01", "Nb -1.42 -1.36 0.22 0.00", "O 0.08 -0.33 0.51 0.00", "O -0.33 -2.78 -0.47 0.00", "O -2.13 0.04 -1.13 0.00", "O -0.75 -1.98 2.09 0.00", "O -2.98 -2.40 1.14 0.00", "O -2.59 -2.39 -1.43 0.00", "O 2.18 2.89 1.29 0.00", "O 0.65 0.61 -2.25 0.01", "O -2.56 0.24 1.45 0.00", "O 3.10 0.12 -1.29 0.00", "O -0.66 2.39 -0.55 0.60", "O 2.62 2.96 -1.48 0.00", "O 2.57 0.19 1.50 0.00", "O -2.56 2.80 -1.42 0.37"]}, "spin_on_all_atoms_by_element": {"HSE06": {"Ca": 0.01, "Nb": 0.0, "O": 1.02, "Zr": -0.03}, "DD-PBE0": {"Ca": 0.01, "Nb": 0.0, "O": 1.01, "Zr": -0.03}, "r²SCAN": {"Ca": 0.01, "Nb": 0.0, "O": 1.01, "Zr": -0.03}, "PBEsol": {"Ca": 0.01, "Nb": 0.0, "O": 1.0, "Zr": -0.02}}, "isotopes": {"⁴³Ca": {"I": "7/2", "γ/2π_MHz/T": -2.869, "Q_barn": -0.0408, "natural_abundance_percent": 0.135, "tests_on_radicals": {"with s-like spin": {"all_electron_a_in_HSE06_MHz": -299, "VASP's_error_percent": {"HSE06": 2, "r²SCAN": 3, "PBEsol": 3}}, "VASP's_error_in_b_in_HSE06_percent": -3}}, "⁹³Nb": {"I": "9/2", "γ/2π_MHz/T": 10.452, "Q_barn": -0.32, "natural_abundance_percent": 100.0, "tests_on_radicals": {"with pure d spin": {"all_electron_a_in_HSE06_MHz": -672, "VASP's_error_percent": {"HSE06": -18, "r²SCAN": -32, "PBEsol": -20}}}}, "¹⁷O": {"I": "5/2", "γ/2π_MHz/T": -5.774, "Q_barn": -0.0256, "natural_abundance_percent": 0.038, "tests_on_radicals": {"with s-like spin": {"all_electron_a_in_HSE06_MHz": -275, "VASP's_error_percent": {"HSE06": 3, "r²SCAN": 15, "PBEsol": 6}}, "with pure p spin": {"all_electron_a_in_HSE06_MHz": -58.8, "VASP's_error_percent": {"HSE06": 5, "r²SCAN": 69, "PBEsol": 19}}, "VASP's_error_in_b_in_HSE06_percent": 2}}, "⁹¹Zr": {"I": "5/2", "γ/2π_MHz/T": -3.975, "Q_barn": -0.176, "natural_abundance_percent": 11.22, "tests_on_radicals": {"with pure d spin": {"all_electron_a_in_HSE06_MHz": 241, "VASP's_error_percent": {"HSE06": 16, "r²SCAN": 58}}, "with s-like spin": {"all_electron_a_in_HSE06_MHz": -255, "VASP's_error_percent": {"HSE06": -12, "r²SCAN": -9, "PBEsol": -10}}, "VASP's_error_in_b_in_HSE06_percent": 0}}}, "about_the_shells": "No symmetry was imposed on the runs. The approximate point group has those of the crystal's operations that keep the nearby atoms within 0.07 Å (0.2 Å in a flexible network, if its bonds match), and the main spins and their couplings within 15%, in HSE06 or on a mesh if one was run. Spins and tensors are averaged over it, since the supercell and its k-point often have less symmetry than the defect. Where they split like nuclei by more than that, the group found is too low. A shell is the nuclei of one element that lie about as far from the defect's middle and whose principal values match within about 5% of the largest, by symmetry or by chance. Its values are their mean, and its place, neighbours and axis are those of one of them. Only the defect's own atoms, those with the most spin and the most strongly coupled are given, and none that lies nearly as close to the defect's image in the next cell. The values are for one frozen structure, whose spin can be gathered on fewer atoms than ESR finds. A real centre that hops or tunnels between like distortions shows their average, and one on another of the host's sites may differ.", "approximate_point_group": "C1", "shells": [{"nucleus": "⁴³Ca", "count": 1, "role": "the defect's own", "place_Å": "1.42 1.36 -0.22", "from_the_nearest_atom_with_the_most_spin_Å": 2.35, "neighbours": "7 O at 2.28 to 2.38 Å", "spin_on_each_atom": {"HSE06": 0.014, "DD-PBE0": 0.015, "r²SCAN": 0.014, "PBEsol": 0.015}, "spin_in_its_sphere_in_HSE06": {"s": 0.004, "p": 0.004, "d": 0.006}, "isotropic_a_MHz": {"HSE06": -10.0, "DD-PBE0": -9.82, "r²SCAN": -9.71, "PBEsol": -7.58}, "axial_b_MHz": {"HSE06": -2.41, "DD-PBE0": -2.4, "r²SCAN": -2.5, "PBEsol": -2.42}, "principal_values_in_HSE06_MHz": [-14.8, -7.6, -7.59], "axis_of_b_in_HSE06": "0.85 -0.52 0.09", "quadrupole_coupling_eQVzz/h_MHz": {"HSE06": -2.94, "DD-PBE0": -2.89, "r²SCAN": -2.84, "PBEsol": -2.59}, "η_in_HSE06": 0.96}, {"nucleus": "⁹³Nb", "count": 1, "role": "the defect's own", "place_Å": "-1.42 -1.36 0.22", "from_the_nearest_atom_with_the_most_spin_Å": 3.9, "neighbours": "7 O at 1.85 to 2.31 Å", "spin_on_each_atom": {"HSE06": -0.001, "DD-PBE0": -0.001, "r²SCAN": -0.001, "PBEsol": -0.001}, "isotropic_a_MHz": {"HSE06": -0.21, "DD-PBE0": -0.24, "r²SCAN": -0.41, "PBEsol": -0.63}, "core's_part_of_a_in_HSE06_MHz": 0.03, "axial_b_MHz": {"HSE06": 0.23, "DD-PBE0": 0.23, "r²SCAN": 0.22, "PBEsol": 0.2}, "principal_values_in_HSE06_MHz": [-0.47, -0.41, 0.26], "axis_of_b_in_HSE06": "0.10 0.97 -0.23", "quadrupole_coupling_eQVzz/h_MHz": {"HSE06": -82.5, "DD-PBE0": -82.2, "r²SCAN": -80.7, "PBEsol": -80.7}, "η_in_HSE06": 0.8}, {"nucleus": "¹⁷O", "count": 1, "role": "the one with the most spin in HSE06", "place_Å": "-0.66 2.39 -0.55", "neighbours": "2 Zr at 2.05 to 2.12 Å, 1 O at 2.13 Å and 1 Ca at 2.35 Å", "spin_on_each_atom": {"HSE06": 0.601, "DD-PBE0": 0.588, "r²SCAN": 0.563, "PBEsol": 0.504}, "spin_in_its_sphere_in_HSE06": {"s": 0.01, "p": 0.509}, "isotropic_a_MHz": {"HSE06": -48.0, "DD-PBE0": -44.1, "r²SCAN": -79.4, "PBEsol": -31.3}, "core's_part_of_a_in_HSE06_MHz": 82.2, "axial_b_MHz": {"HSE06": -95.2, "DD-PBE0": -93.2, "r²SCAN": -89.7, "PBEsol": -77.6}, "principal_values_in_HSE06_MHz": [-238, 48.1, 46.3], "axis_of_b_in_HSE06": "0.91 -0.13 0.38", "quadrupole_coupling_eQVzz/h_MHz": {"HSE06": -10.3, "DD-PBE0": -10.0, "r²SCAN": -9.36, "PBEsol": -7.93}, "η_in_HSE06": 0.24}, {"nucleus": "¹⁷O", "count": 1, "place_Å": "-2.56 2.80 -1.42", "from_the_nearest_atom_with_the_most_spin_Å": 2.13, "neighbours": "1 O at 2.13 Å and 4 Zr at 2.22 to 2.37 Å", "spin_on_each_atom": {"HSE06": 0.373, "DD-PBE0": 0.377, "r²SCAN": 0.374, "PBEsol": 0.366}, "spin_in_its_sphere_in_HSE06": {"s": 0.011, "p": 0.32}, "isotropic_a_MHz": {"HSE06": -69.3, "DD-PBE0": -65.3, "r²SCAN": -84.8, "PBEsol": -49.2}, "core's_part_of_a_in_HSE06_MHz": 52.3, "axial_b_MHz": {"HSE06": -60.9, "DD-PBE0": -61.2, "r²SCAN": -60.7, "PBEsol": -57.0}, "principal_values_in_HSE06_MHz": [-191, -8.82, -8.08], "axis_of_b_in_HSE06": "0.89 -0.11 0.44", "quadrupole_coupling_eQVzz/h_MHz": {"HSE06": -5.84, "DD-PBE0": -5.9, "r²SCAN": -5.79, "PBEsol": -5.47}, "η_in_HSE06": 0.01}, {"nucleus": "⁹¹Zr", "count": 1, "place_Å": "-1.53 4.04 0.32", "from_the_nearest_atom_with_the_most_spin_Å": 2.05, "neighbours": "7 O at 2.03 to 2.37 Å", "spin_on_each_atom": {"HSE06": -0.018, "DD-PBE0": -0.017, "r²SCAN": -0.016, "PBEsol": -0.012}, "spin_in_its_sphere_in_HSE06": {"s": -0.003, "p": -0.001, "d": -0.013}, "isotropic_a_MHz": {"HSE06": 16.3, "DD-PBE0": 15.4, "r²SCAN": 13.5, "PBEsol": 11.5}, "axial_b_MHz": {"HSE06": -0.99, "DD-PBE0": -1.01, "r²SCAN": -1.08, "PBEsol": -1.25}, "principal_values_in_HSE06_MHz": [18.1, 16.4, 14.3], "quadrupole_coupling_eQVzz/h_MHz": {"HSE06": 25.0, "DD-PBE0": 25.1, "r²SCAN": 25.3, "PBEsol": 25.3}, "η_in_HSE06": 0.35}, {"nucleus": "⁹¹Zr", "count": 1, "place_Å": "-0.99 1.69 -2.53", "from_the_nearest_atom_with_the_most_spin_Å": 2.12, "neighbours": "7 O at 1.98 to 2.45 Å", "spin_on_each_atom": {"HSE06": -0.014, "DD-PBE0": -0.013, "r²SCAN": -0.013, "PBEsol": -0.01}, "spin_in_its_sphere_in_HSE06": {"s": -0.003, "d": -0.011}, "isotropic_a_MHz": {"HSE06": 14.9, "DD-PBE0": 13.6, "r²SCAN": 11.3, "PBEsol": 9.51}, "axial_b_MHz": {"HSE06": -1.71, "DD-PBE0": -1.77, "r²SCAN": -1.94, "PBEsol": -2.37}, "principal_values_in_HSE06_MHz": [17.3, 16.0, 11.5], "axis_of_b_in_HSE06": "0.68 -0.14 0.72", "quadrupole_coupling_eQVzz/h_MHz": {"HSE06": -48.6, "DD-PBE0": -48.5, "r²SCAN": -48.1, "PBEsol": -47.5}, "η_in_HSE06": 0.08}, {"nucleus": "⁹¹Zr", "count": 1, "place_Å": "-3.28 4.38 -2.85", "from_the_nearest_atom_with_the_most_spin_Å": 4.02, "neighbours": "7 O at 2.05 to 2.30 Å", "spin_on_each_atom": {"HSE06": 0.006, "DD-PBE0": 0.006, "r²SCAN": 0.006, "PBEsol": 0.007}, "spin_in_its_sphere_in_HSE06": {"s": 0.001, "p": 0.002, "d": 0.002}, "isotropic_a_MHz": {"HSE06": -8.83, "DD-PBE0": -8.21, "r²SCAN": -6.98, "PBEsol": -4.57}, "axial_b_MHz": {"HSE06": -3.61, "DD-PBE0": -3.74, "r²SCAN": -3.99, "PBEsol": -4.41}, "principal_values_in_HSE06_MHz": [-16.1, -5.26, -5.17], "axis_of_b_in_HSE06": "0.10 -0.68 0.72", "quadrupole_coupling_eQVzz/h_MHz": {"HSE06": 27.1, "DD-PBE0": 27.2, "r²SCAN": 26.9, "PBEsol": 27.0}, "η_in_HSE06": 0.86}, {"nucleus": "⁹¹Zr", "count": 1, "place_Å": "-3.68 1.27 -0.17", "from_the_nearest_atom_with_the_most_spin_Å": 3.24, "neighbours": "7 O at 2.04 to 2.27 Å", "spin_on_each_atom": {"HSE06": -0.004, "DD-PBE0": -0.003, "r²SCAN": -0.003, "PBEsol": -0.003}, "spin_in_its_sphere_in_HSE06": {"s": -0.001, "d": -0.002}, "isotropic_a_MHz": {"HSE06": 3.63, "DD-PBE0": 3.6, "r²SCAN": 3.85, "PBEsol": 4.13}, "axial_b_MHz": {"HSE06": 0.12, "DD-PBE0": 0.11, "r²SCAN": 0.17, "PBEsol": 0.12}, "principal_values_in_HSE06_MHz": [3.87, 3.56, 3.46], "axis_of_b_in_HSE06": "0.55 0.62 -0.56", "quadrupole_coupling_eQVzz/h_MHz": {"HSE06": -25.4, "DD-PBE0": -25.3, "r²SCAN": -25.1, "PBEsol": -24.6}, "η_in_HSE06": 0.13}], "agreement_between_methods": {"about": "Each is against HSE06. The overlap is 1 − Σ|s − s′|/Σ(|s| + |s′|) over all atoms, and is 1 where their spins are the same. The counts and the mean are over the shells above that have a principal value of 5 MHz or more in HSE06, and the mean is of the changes' sizes, in the principal value whose axis lies nearest to that of HSE06's largest. DD-PBE0 has nearly HSE06's share of exact exchange in this host, so their agreement is little test.", "DD-PBE0": {"overlap_of_the_atoms'_spins": 0.99, "shells_with_the_same_sign_of_a": "6 of 6", "same_strongest_shell": true, "mean_change_in_the_largest_principal_value_percent": 4}, "r²SCAN": {"overlap_of_the_atoms'_spins": 0.96, "shells_with_the_same_sign_of_a": "6 of 6", "same_strongest_shell": true, "mean_change_in_the_largest_principal_value_percent": 10}, "PBEsol": {"overlap_of_the_atoms'_spins": 0.9, "shells_with_the_same_sign_of_a": "6 of 6", "same_strongest_shell": true, "mean_change_in_the_largest_principal_value_percent": 21}}, "host_crystal": {"space_group": "P2_1/c", "primitive_cell_Å": ["5.1534 0.0000 -0.0098", "0.0000 5.2249 0.0000", "-0.8617 0.0000 5.2606"], "supercell_matrix": [[-1, -2, -1], [1, -2, 1], [-2, 1, 1]], "nearest_image_Å": 12.5}, "run_times": ["a rough start in PBEsol or PBEsol+U, an HSE06 relaxation, and the couplings in HSE06 and then in the three other methods, in VASP (144 atoms): 9,846 s on 16 vCPUs (AMD EPYC)."]}